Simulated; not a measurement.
{"formula": "K3NaTe2", "space_group": "Ibam", "property": "orbital make-up of the electronic states", "method": {"name": "r²SCAN+rVV10, with Löwdin's projections of the states", "program": "our DFT code", "known_error": "In our tests on 61 crystals, our DFT code and VASP agreed within 0.05 eV on a centre and 1 point on a share nine times in ten, but another choice of orbitals often changes a share by 10 to 60% of itself, and typically moves a centre by 0.1 eV, or by 0.3 for an early metal's d and 0.7 for a metal's p."}, "notes": ["Our DFT code projects the states on free atoms' orbitals, made orthogonal by Löwdin's method, and our own script averages over energy, so counts and shares are approximate.", "A shell's centre is the mean energy of the middle 80% of its filled states, over all its element's atoms, and its marks are the means around their 10% and 90% points. Its count includes its share of the bonds, so a formally empty shell has one too.", "Energies are from the valence-band top, and states are counted down to −17 eV. A shell may have gaps between its marks, so its centre is a mean and needn't be a level. Weight in a distant band can pull a mark far out, and the centre too.", "The shares of the highest filled and the lowest empty state are means over any states that are degenerate with them. Those within 0.3 eV can differ, since a flatter band nearby can outweigh that state.", "These states are calculated without spin–orbit coupling, which would split Te 5p.", "The remaining notes are on the crystal's structure and ground state.", "The gap in r²SCAN+rVV10 is typically 20 to 30% too narrow, by our tests.", "With spin–orbit coupling a gap in r²SCAN+rVV10 is usually too narrow, so it needn't be nearer the real one than the gap without."], "caution": "Some of these results are doubtful; see the notes after them.", "values": {"filled_shells": {"K 3p": {"electrons_per_atom": 6.0, "centre_eV": -13.67, "lower_mark_eV": -13.8, "upper_mark_eV": -13.5}, "Te 5s": {"electrons_per_atom": 1.8, "centre_eV": -8.96, "lower_mark_eV": -9.1, "upper_mark_eV": -8.9}, "Te 5p": {"electrons_per_atom": 5.3, "centre_eV": -0.51, "lower_mark_eV": -1.2, "upper_mark_eV": -0.1}}, "shares_within_0.3_eV_of_the_valence_band_top_percent": {"Te 5p": 96, "the rest": 4}, "shares_within_0.3_eV_of_the_conduction_band_bottom_percent": {"Te 5s": 23, "Te 5p": 5, "the rest": 71}, "shares_of_the_highest_filled_state_percent": {"Te 5p": 97, "the rest": 3}, "shares_of_the_lowest_empty_state_percent": {"Te 5s": 25, "the rest": 74}}, "structure": {"cell": {"a": 7.412, "b": 17.098, "c": 7.157}, "sites": [["K", "4a", 0, 0, 0.25], ["K", "8j", 0.2374, 0.3203, 0], ["Na", "4b", 0.5, 0, 0.25], ["Te", "8j", 0.2259, 0.6182, 0]], "relaxed_in": "r²SCAN+rVV10", "starting_structure": "a calculated one from the Alexandria database"}, "ground_state": {"method": "r²SCAN+rVV10", "program": "our DFT code", "energy_above_hull_meV_per_atom": 38, "magnetic_order": "none"}, "notes_on_the_results": {"notes": ["The highest energy at which K 3p holds most of the states is −13.43 eV, and the next band begins 4.25 eV above that.", "The rest of the states lies in shells that aren't named, such as most elements' outer s, or in no orbital, as between the atoms. At the conduction-band bottom it is so large that the named shells are a poor description. Most metals' empty p shells aren't projected on, so their neighbours' counts and shares take in part of that weight."]}, "run_times": {"this_property": ["Our DFT code, r²SCAN+rVV10 single point with density of states (12 atoms, 4×4×4 k-mesh, 9×9×9 k-mesh for the density of states): 57 s on 16 vCPUs (Intel Xeon)."]}}